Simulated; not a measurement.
{"formula": "Sr3Sn4", "space_group": "Immm", "property": "Bader charges", "method": {"name": "r²SCAN, with Bader's analysis of the density", "program": "our DFT code", "known_error": "In our tests on over 100 crystals, our DFT code's and VASP's mean charges of an element differed by 0.01 e in the median, and by about 0.3 e at most, in perchlorates, where our DFT code's match a calculation with all the electrons."}, "notes": ["Sites are numbered by element in the order of the structure's list, and are given only where an element's atoms differ by 0.05 e or more.", "A Bader charge is not an oxidation state: in a salt it's usually smaller, and in an alloy it also counts how the atoms share the space.", "Our own script averages the atoms' charges, and gives any maximum of the density on a bond between two like atoms of a non-metal or metalloid to those atoms.", "Electrons between the atoms, as in an electride, count as an atom's unless the density has a maximum there.", "The values leave out spin–orbit coupling."], "values": {"mean_charges_e": {"Sr": 1.36, "Sn": -1.02}, "charges_of_unlike_sites_e": {"Sr1": 1.42, "Sr2": 1.33, "Sn1": -0.89, "Sn2": -1.15}, "mean_basin_volumes_Å3": {"Sr": 22.6, "Sn": 43.3}}, "structure": {"cell": {"a": 4.546, "b": 5.037, "c": 21.034}, "sites": [["Sr", "2a", 0, 0, 0], ["Sr", "4j", 0.5, 0, 0.182], ["Sn", "4i", 0, 0, 0.4304], ["Sn", "4j", 0.5, 0, 0.3447]], "relaxed_in": "r²SCAN", "starting_structure": "a guess, made by putting other elements into a known structure and scaling its cell"}, "ground_state": {"method": "r²SCAN", "program": "our DFT code", "energy_above_hull_meV_per_atom": 64, "magnetic_order": "none"}, "notes_on_the_results": {"notes": ["The remaining notes are on the crystal's structure and ground state.", "Another structure of this formula, one from Alexandria in space group Cmcm, lies 7 meV per atom below the crystal."]}, "run_times": {"this_property": ["Our DFT code, r²SCAN single point with Bader charges (7 atoms, 384 k-points): 32 s on 4 vCPUs (Intel Xeon)."]}}